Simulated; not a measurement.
{"formula": "PdIrF6", "space_group": "P-31c", "property": "Mössbauer parameters", "of": {"nucleus": "193Ir"}, "method": {"name": "r²SCAN", "program": "our DFT code", "known_error": "In our tests its isomer shifts missed 7 measured ones by 0.12 mm/s on average, of a range of 2.5, but none was in an alloy."}, "notes": ["The parameters are for atoms at rest. They are calculated with harder PAW data than usual. Velocities are for the γ ray of 73 keV. The splitting has the sign of eQVzz, for the ground level's tabulated quadrupole moment Q of +751 mb (Stone, IAEA, INDC(NDS)-0833, 2021).", "The hyperfine field rests on the calculated magnetic order, leaves out its orbital and dipolar parts, which can be as large, and isn't given as a value. It has hardly been tested at this nucleus, and may be several times off.", "The isomer shift is against Ir metal, from the density at the nucleus by a straight line that is fitted to the measured shifts of 7 sites. So few sites make the known error itself unsure, and five of them are complex ions, which we calculated in salts of our own choice. We have compared this nucleus's splitting with measurement in only one oxide, where they agreed.", "Spin–orbit coupling is left out, which can move the gradients at and beside Ir. In our tests it moved some heavy elements' by next to nothing, and Bi's in Bi₂Se₃ by over half.", "The gradients are those of the magnetic state, whose order, uneven filling of the orbitals or slight distortion can give a site a gradient or an asymmetry that the structure's symmetry forbids.", "In our repeats, our DFT code's and VASP's largest splittings of this nucleus differed by over a quarter in 8 of 34 crystals.", "The gradient at Ir depends on how its open d shell is filled, which spin–orbit coupling, left out here, can change. In our tests on four salts of Fe with nearly degenerate d orbitals, the splittings were mostly 1.6 to 3 times too large.", "The remaining notes are on the crystal's structure and ground state.", "The ground state's band edges weren't searched for again with spin–orbit coupling, so its gap with that may be too wide. The ground state's two gaps alone don't show whether spin–orbit coupling has inverted the bands.", "With spin–orbit coupling a gap in r²SCAN is usually too narrow, unless the bands are inverted, so it needn't be nearer the real one than the gap without.", "The magnetic orders were compared without spin–orbit coupling, which is strong on Ir, and can change which is lowest.", "r²SCAN can choose the wrong magnetic order, or give one to a crystal that really has none."], "caution": "The crystal's structure or ground state is in some doubt; see the notes after the results.", "values": {"sites": {"Ir": {"isomer_shift_mm_per_s": -1.72, "contact_hyperfine_field_T": null}}}, "structure": {"cell": {"a": 4.992, "c": 9.583}, "sites": [["Pd", "2c", "1/3", "2/3", 0.25], ["Ir", "2b", 0, 0, 0], ["F", "12i", 0.0177, 0.3242, 0.6184]], "relaxed_in": "r²SCAN", "starting_structure": "a calculated one from the Alexandria database"}, "ground_state": {"method": "r²SCAN", "program": "our DFT code", "energy_above_hull_meV_per_atom": 5, "magnetic_order": "antiferromagnetic", "kind_of_order_is_decided_in_this_method": false}, "notes_on_the_results": {"notes": ["At Ir the calculation gives a contact hyperfine field of size 49.1 T.", "By Löwdin's projections, Ir's d orbitals hold 6.70 electrons, and dxy + dx²−y² − (dxz + dyz)/2 − dz² is −0.57, with z along the axis of Vzz. These counts move charge from anions to cations, so they compare only between sites with like neighbours, and to about 0.03 electron. A positive imbalance makes Vzz more positive, but uneven p orbitals, which aren't counted, often outweigh it.", "The remaining notes are on the crystal's structure and ground state.", "The crystal lies 5 meV per atom above another structure of this formula, one from OQMD in space group R-3.", "The magnetic order is undecided, since a last start reached a state below the one that is given, and no other orders were tried there.", "Relaxed from the opposed order's symmetrised structure, with the net moment held at 6 μB in the primitive cell, the crystal reaches a state with parallel spins that lies 6.0 meV per Pd or Ir atom below the state that is given, with a gap of about 0.5 eV.", "In its magnetic order, a distortion strains the crystal by up to 0.6% and shifts atoms by up to 0.03 Å, which is averaged out in the structure that is given.", "Without a U, the gap in r²SCAN of a compound with moments on an open d shell can be several times too narrow."]}, "run_times": {"this_property": ["Our DFT code, r²SCAN single point with electric field gradients (32 atoms, 90 k-points, spin-polarised, 800 eV cutoff): 3.4 min on 16 vCPUs (AMD EPYC).", "Our DFT code, r²SCAN single point (32 atoms, 90 k-points, spin-polarised): 69 s on 16 vCPUs (AMD EPYC).", "Together these used 72 vCPU-minutes."]}}